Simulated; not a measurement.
{"formula": "RbKCaF4", "space_group": "I4mm", "property": "relaxed structure and formation energy", "method": {"name": "r²SCAN", "program": "dft", "known_error": "On oxides and halides in our tests, it missed measured formation enthalpies by 0.07 eV per atom and volumes by 1% on average. Its competing phases and elements may have used any of our builds. Put on one zero, their energies agreed within 0.13 meV per atom in nine of ten, but about one magnetic run in fifty ended in another state."}, "notes": ["A learned potential took the relaxation's first steps, and DFT finished it. No distortion of lower symmetry was looked for, except any that an order of spins or orbitals brings, so the crystal may be unstable against one.", "The hull is built from a list of measured and predicted phases of these elements, in the same method. Most of those were relaxed by a learned potential and then loosely by DFT, which in a few left the potential's cell as it was.", "A label such as F1 counts that element's sites, in the structure's order.", "The formation energy is relative to bcc Rb, bcc K, fcc Ca and F₂ molecules.", "Our list of phases has no other structure of this formula, so none was compared.", "The gap of a halide in r²SCAN is typically 25 to 35% too narrow, by our tests."], "structure": {"cell": {"a": 4.399, "c": 13.737}, "sites": [["Rb", "2a", 0, 0, 0], ["K", "2a", 0, 0, 0.2931], ["Ca", "2a", 0, 0, 0.6471], ["F", "2a", 0, 0, 0.483], ["F", "2a", 0, 0, 0.8083], ["F", "4b", 0, 0.5, 0.1508]], "relaxed_in": "r²SCAN", "before_relaxation": {"source": "a calculated one from the Alexandria database", "space_group": "I4mm", "cell": {"a": 4.465, "c": 13.925}, "sites": [["Rb", "2a", 0, 0, 0], ["K", "2a", 0, 0, 0.2958], ["Ca", "2a", 0, 0, 0.6482], ["F", "2a", 0, 0, 0.4844], ["F", "2a", 0, 0, 0.8093], ["F", "4b", 0, 0.5, 0.1518]]}}, "values": {"formation_energy_eV_per_atom": -3.462, "energy_above_hull_meV_per_atom": 33, "cohesive_energy_eV_per_atom": 4.49, "band_gap_eV": 6.77, "gap_is_direct": true, "least_direct_gap_eV": 6.77, "density_g_per_cm3": 3.01, "volume_Å3_per_atom": 18.99, "magnetic_order": "none", "dimensions_of_bonding": 3, "is_polar": true, "nearest_neighbours_Å": {"Ca–F": 2.2, "K–F": 2.61, "Rb–F": 2.63}, "neighbours": {"Rb": "9 F (1 at 2.63, 4 at 3.02 and 4 at 3.12 Å)", "K": "9 F (1 at 2.61, 4 at 2.94 and 4 at 3.12 Å)", "Ca": "6 F (4 at 2.20, 1 at 2.21 and 1 at 2.25 Å) [CaF₆ octahedron]", "F1": "1 Ca at 2.25 Å, 1 K at 2.61 Å and 4 Rb at 3.12 Å", "F2": "1 Ca at 2.21 Å, 1 Rb at 2.63 Å and 4 K at 3.12 Å", "F3": "2 Ca at 2.20 Å (177° apart), 2 K at 2.94 Å and 2 Rb at 3.02 Å"}, "shortest_distances_of_other_pairs_Å": {"K–Ca": 3.7, "Rb–Ca": 3.71}, "lowest_mixture_of_other_formulas": [{"formula": "RbCaF3", "space_group": "Pnma", "share_of_atoms": 0.714, "formation_energy_eV_per_atom": -3.722, "structure_is_by_analogy": true}, {"formula": "KF", "space_group": "Fm-3m", "share_of_atoms": 0.286, "formation_energy_eV_per_atom": -2.929, "structure_is_from": "the Materials Project"}], "energy_above_that_mixture_meV_per_atom": 33}, "notes_on_the_results": {"notes": ["Through its 6 F, Ca shares corners with 4 Ca (Ca–F–Ca 177°). That count leaves out Rb and K.", "No moments survive from a start with parallel spins.", "The band gap is direct, at Γ."]}, "run_times": {"relaxation_and_ground_state": ["The learned potential PET-MAD, first guess at the structure, which DFT may not use (7 atoms): 12 s on 4 vCPUs (Intel Xeon).", "r²SCAN single point, 2 runs (7 atoms): 8 s (64 k-points, spin-polarised) and 13 s (288 k-points) on 4 vCPUs (Intel Xeon).", "r²SCAN relaxation (7 atoms, 64 k-points, 4 steps): 10 s on 4 vCPUs (Intel Xeon).", "r²SCAN single point with band energies, 2 runs (7 atoms, 64 k-points): 8 s (bands at 7 k-points) and 12 s (bands at 54 k-points) on 4 vCPUs (Intel Xeon).", "Together these used 4.2 vCPU-minutes."]}}